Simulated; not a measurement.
{"formula": "YAg4Al2", "space_group": "I4/mmm", "property": "electric field gradients and quadrupole couplings", "method": {"name": "r²SCAN", "program": "dft", "known_error": "In our tests on 74 crystals, 83 quadrupole couplings of various elements lay typically 10% from the measured ones, and within 25% four times in five, though small ones can be far off."}, "notes": ["The gradients are for atoms at rest. Vzz is the tensor's principal value of largest size. A coupling is the size of eQVzz/h, for the isotope's tabulated quadrupole moment Q (Stone, IAEA, INDC(NDS)-0833, 2021)."], "caution": "Some of these results are doubtful; see the notes after them.", "structure": {"cell": {"a": 6.905, "c": 5.363}, "sites": [["Y", "2a", 0, 0, 0], ["Ag", "8h", 0.3023, 0.3023, 0], ["Al", "4d", 0, 0.5, 0.25]], "relaxed_in": "r²SCAN", "starting_structure": "a calculated one from the Alexandria database"}, "values": {"sites": {"Y": {"Vzz_1e21_V_per_m2": -0.42, "asymmetry": 0.0}, "Ag": {"Vzz_1e21_V_per_m2": 2.75, "asymmetry": 0.47}, "Al": {"Vzz_1e21_V_per_m2": -0.53, "asymmetry": 0.0, "Vzz_axis": "along c (towards a neighbouring Al)", "isotope": "27Al", "quadrupole_coupling_size_MHz": 1.9, "highest_NQR_line_MHz": 0.569}}}, "ground_state": {"method": "r²SCAN", "program": "dft", "energy_above_hull_meV_per_atom": 38, "magnetic_order": "none"}, "notes_on_the_results": {"notes": ["By Löwdin's projections, Al's p orbital along the axis of Vzz holds 0.83 electrons, and the two across it 0.97 each on average. These counts move charge from anions to cations, so they compare only between sites with like neighbours, and to about 0.03 electron. In our tests an imbalance of under 0.2 electron followed the gradient poorly.", "At Y and Ag, a coarser mesh of k-points may change the gradient by up to a quarter, or by 0.04 × 10²¹ V/m² where it is small."]}, "run_times": {"this_property": ["r²SCAN single point with electric field gradients (7 atoms, 15×15×15 k-mesh): 11 s on 16 vCPUs (AMD EPYC).", "r²SCAN single point with electric field gradients (7 atoms, 1,536 k-points): 16 s on 4 vCPUs (AMD EPYC).", "r²SCAN single point (7 atoms, 9×9×9 k-mesh): 14 s on 4 vCPUs (AMD EPYC).", "Together these used 4.9 vCPU-minutes."]}}